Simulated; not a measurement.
{"material": "amorphous Si₉₅Sc₅ oxynitride with 12% N", "family": "silicate, aluminate and oxynitride glasses", "design": {"Al": 0, "Mg": 0, "Sr": 0, "La": 0, "Y": 0, "Sc": 5, "Ta": 0, "Ti": 0, "nitrogen": 12}, "nominal_atomic_percent": {"Si": 33.18, "Sc": 1.75, "O": 57.27, "N": 7.81}, "method": "A learned potential (a NEP fitted to r²SCAN) cooled 16 melts of about 398 atoms from 4196 K at 7 K/ps in LAMMPS. Anions were kept from pairing in the melts, and any percentage of N in the name is of the anions. The densities and neighbours are the potential's, at 300 K, over the 16 that stayed amorphous. The mean coordination counts the anions around a cation, which lie within 2.75 Å of Sc and 2.1 Å of Si, or 0.1 Å more for nitrogen. The neighbours are counted in the same way. The rest are means over small cells, which the potential quenched faster. r²SCAN in the DFT code relaxed the atoms without spin, in a cell whose volume the potential had set, and HSE06 was run on the result. A gap lies between a cell's highest filled and lowest empty levels at Γ, so tail and defect states count. The formation energy is from the elements' crystals and O₂ and N₂ molecules, with no correction. The quench is many orders of magnitude faster than any real melt's, and the glass has no hydrogen or pores, so a deposited film may be denser or lighter. This composition may crystallise, unmix or lose nitrogen when it is really melted.", "check_against_measurements": {"summary": "This method's density was compared with 56 measurements on bulk silicate, aluminate and oxynitride glasses, of which 23 were new after the potential's last refit. It was 4% low on average and 11% low at worst, in the only glass with Ta, and a change between two glasses was off by 3.7% (root mean square). Only one glass had Ti, and every one with nitrogen also had Mg, Sr, Sc, Y or La. The number density is the same quantity over the known mean mass, so it has the same errors. No deposited film was compared, and nor was any gap, formation energy or coordination number.", "properties": {"density": {"bar": "met", "least_change_taken_as_resolved": "8%"}, "number density": {"bar": "met", "least_change_taken_as_resolved": "8%"}}}, "density_g_per_cm3": {"mean": 2.392, "standard_error": 0.014}, "atoms_per_nm3": {"mean": 70.755, "standard_error": 0.401}, "mean_coordination": {"mean": 4.043, "standard_error": 0.004}, "formation_energy_ev_per_atom": {"mean": -2.659, "standard_error": 0.02}, "r2scan_gap_ev": {"mean": 4.239, "standard_error": 0.111}, "hse06_gap_ev": {"mean": 5.337, "standard_error": 0.099}, "each_glass_density_g_per_cm3": [2.4, 2.335, 2.392, 2.296, 2.376, 2.336, 2.403, 2.378, 2.491, 2.422, 2.354, 2.337, 2.427, 2.385, 2.452, 2.487], "neighbours": {"Sc": {"O": {"number": 4.018, "distance_angstrom": 2.146}, "N": {"number": 0.874, "distance_angstrom": 2.177}}, "Si": {"O": {"number": 3.34, "distance_angstrom": 1.629}, "N": {"number": 0.658, "distance_angstrom": 1.733}}}, "small_cells": {"asked": 6, "relaxed": 6, "with_hse06": 6, "whose_relaxation_ended_early": 0, "with_crystalline_order": 0}, "run_times": ["a learned potential's quench at 7 K/ps in LAMMPS, 4 melts to a run, 4 runs (398 atoms): 4,604 to 5,742 s each on 4 vCPUs (AMD EPYC).", "a learned potential's quench of 6 small cells in LAMMPS (80 atoms): 243 s on 4 vCPUs (AMD EPYC).", "r²SCAN relaxation, 6 runs (80 to 83 atoms): 16 to 62 s each on 16 vCPUs (AMD EPYC, Intel Xeon).", "r²SCAN single point, 6 runs (80 to 83 atoms): 6 to 21 s each on 16 vCPUs (AMD EPYC, Intel Xeon).", "HSE06 single point, 6 runs (80 to 83 atoms): 17 to 35 s each on 16 vCPUs (AMD EPYC, Intel Xeon)."]}